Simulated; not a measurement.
{"formula": "GeSb2Se4", "space_group": "R-3m", "property": "infrared spectrum", "method": {"name": "r²SCAN+rVV10, from the harmonic vibrations at Γ and the Born charges, with the response to a field in r²SCAN", "program": "dft", "known_error": "In our tests of r²SCAN on 200 measured infrared and Raman lines of 41 crystals, half of the frequencies were within 1.6% and nine in ten within 7%, soft ones worst, but no intensity was compared with a measurement."}, "notes": ["By symmetry, the optical modes are 3A1g + 3Eg, seen in Raman spectra alone; and 3A2u + 3Eu, seen in infrared spectra alone.", "Only a few kinds of bond are examined in naming a mode's motion, so it may also stretch others.", "The lines are at their harmonic, transverse frequencies, and a negative one is imaginary. Stability away from Γ wasn't calculated. Intensities are areas, averaged over directions and for a mole of the formula as it's written. A relative one has the largest as 100, and is null where symmetry forbids the line. Brackets give the direction of the field that is absorbed. Only the main shares of the kinetic energy are given.", "The values leave out spin–orbit coupling."], "caution": "Some of these results are doubtful; see the notes after them.", "values": {"infrared_active_lines": 6, "strongest_line_cm-1": null}, "structure": {"cell": {"a": 4.009, "c": 38.682}, "sites": [["Ge", "3a", 0, 0, 0], ["Sb", "6c", 0, 0, 0.4236], ["Se", "6c", 0, 0, 0.1302], ["Se", "6c", 0, 0, 0.2923]], "relaxed_in": "r²SCAN+rVV10", "starting_structure": "a calculated one from the Open Quantum Materials Database"}, "ground_state": {"method": "r²SCAN+rVV10", "program": "dft", "energy_above_hull_meV_per_atom": 30, "magnetic_order": "none"}, "notes_on_the_results": {"notes": ["In r²SCAN+rVV10 the least direct gap is only 0.26 eV, under our limit of 0.3 eV, below which the response to a field may not be converged. So the spectrum's numbers are only as calculated, and none but the number of lines counts as a value.", "The mode at 9i cm⁻¹ would give the strongest line if its frequency were real.", "The Born charges, as means over directions and each element's atoms, are 5.45 for Ge, 6.26 for Sb and −4.49 for Se. A line's dipole needn't follow from the mean Born charges, since their principal values run from 3.11 to 6.63 for Ge, from 2.84 to 7.96 for Sb and from −5.89 to −1.12 for Se.", "The lowest frequency is too near zero to tell whether the crystal would distort, since for such a vibration a real one under 20 cm⁻¹ can't be told from an imaginary one.", "The remaining notes are on the crystal's structure and ground state.", "In r²SCAN+rVV10, a gap as narrow as this crystal's is often half the real one, or less."]}, "run_times": {"this_property": ["r²SCAN+rVV10 finite-difference Γ-point phonons with their ground state, 2 runs (7 atoms): 39 s (256 k-points) and 2.8 min (1,024 k-points) on 16 vCPUs (AMD EPYC).", "r²SCAN DFPT permittivity and Born charges with their ground state (7 atoms, 256 k-points, 3,136-point k-mesh for the density and further k-points of its own for the field's response): 76 s on 16 vCPUs (AMD EPYC).", "Together these used 75 vCPU-minutes."]}}